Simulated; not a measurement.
{"formula": "Sr2MgIrO6", "space_group": "Fm-3m", "property": "orbital make-up of the electronic states", "method": {"name": "r²SCAN, with Löwdin's projections of the states", "program": "our DFT code", "known_error": "In our tests on 61 crystals, our DFT code and VASP agreed within 0.05 eV on a centre and 1 point on a share nine times in ten, but another choice of orbitals often changes a share by 10 to 60% of itself, and typically moves a centre by 0.1 eV, or by 0.3 for an early metal's d and 0.7 for a metal's p."}, "notes": ["Our DFT code projects the states on free atoms' orbitals, made orthogonal by Löwdin's method, and our own script averages over energy, so counts and shares are approximate.", "A shell's centre is the mean energy of the middle 80% of its filled states, over all its element's atoms, and its marks are the means around their 10% and 90% points. Its count includes its share of the bonds, so a formally empty shell has one too.", "What a shell has below the lowest energy that is counted, as in the 2s bands of N, O and F, is left out, so its count can be short.", "Energies are from the valence-band top, and states are counted down to −12 eV. A shell may have gaps between its marks, so its centre is a mean and needn't be a level. Weight in a distant band can pull a mark far out, and the centre too.", "The shares of the highest filled and the lowest empty state are means over any states that are degenerate with them. Those within 0.3 eV can differ, since a flatter band nearby can outweigh that state.", "The rest of the states lies in shells that aren't named, such as most elements' outer s, or in no orbital, as between the atoms. Most metals' empty p shells aren't projected on, so their neighbours' counts and shares take in part of that weight.", "The empty d shell of Sr is projected on for the shares, and not for the counts.", "The d shell of Sr is wide enough to take in part of the neighbours' states, so its weight in the filled states can be too high.", "These states are calculated without spin–orbit coupling, which would split Ir 5d.", "The remaining notes are on the crystal's structure and ground state.", "The magnetic orders were compared without spin–orbit coupling, which is strong on Ir, and can change which is lowest.", "r²SCAN can choose the wrong magnetic order, or give one to a crystal that really has none."], "caution": "The crystal's structure or ground state is in some doubt; see the notes after the results.", "values": {"filled_shells": {"Ir 5d": {"electrons_per_atom": 6.0, "centre_eV": -5.49, "lower_mark_eV": -6.9, "upper_mark_eV": -0.6}, "O 2p": {"electrons_per_atom": 5.1, "centre_eV": -3.07, "lower_mark_eV": -6.3, "upper_mark_eV": -1.1}}, "shares_within_0.3_eV_of_the_valence_band_top_percent": {"O 2p": 61, "Ir 5d": 34, "Sr 4d": 3, "the rest": 2}, "shares_within_0.3_eV_of_the_conduction_band_bottom_percent": {"Ir 5d": 52, "O 2p": 39, "Sr 4d": 5, "the rest": 4}, "shares_of_the_highest_filled_state_percent": {"O 2p": 62, "Ir 5d": 34, "Sr 4d": 2, "the rest": 1}, "shares_of_the_lowest_empty_state_percent": {"Ir 5d": 56, "O 2p": 33, "Sr 4d": 7, "the rest": 4}}, "structure": {"cell": {"a": 7.889}, "sites": [["Sr", "8c", 0.25, 0.25, 0.25], ["Mg", "4a", 0, 0, 0], ["Ir", "4b", 0.5, 0.5, 0.5], ["O", "24e", 0.257, 0, 0]], "relaxed_in": "r²SCAN", "starting_structure": "a calculated one from the Materials Project"}, "ground_state": {"method": "r²SCAN", "program": "our DFT code", "energy_above_hull_meV_per_atom": 0, "magnetic_order": "antiferromagnetic"}, "notes_on_the_results": {"notes": ["The remaining notes are on the crystal's structure and ground state.", "Without a U, the gap in r²SCAN of a compound with moments on an open d shell can be several times too narrow."]}, "run_times": {"this_property": ["Our DFT code, r²SCAN single point with density of states, 2 runs (20 atoms, 144 k-points, 700-point k-mesh for the density of states, spin-polarised): 39 s each on 16 vCPUs (AMD EPYC).", "Of these, the runs added for the analysis of the shells used 10 vCPU-minutes.", "Of these, the runs added for the analysis of the band edges used 10 vCPU-minutes."]}}